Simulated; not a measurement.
{"film": "amorphous GeSe₂", "guest": "Ir", "charge": "+1", "method": "Plane-wave PAW DFT in our DFT code, at Γ, in fixed periodic cells with one added atom of the guest. Many starts were proposed by a learned potential, and r²SCAN found every structure here, with a cutoff of 330 eV, coarse grids and a held total spin. Energies are single points at those structures, with a free spin and the program's search for lower electronic states, in r²SCAN, r²SCAN+rVV10 and PBEsol at 570 eV, and in HSE06 and DD-PBE0 at 510 eV. (The cutoffs are smooth, and the program's warnings quote their upper ends, 10% higher.) Another method may prefer another site, spin or path than r²SCAN's. DD-PBE0 is PBE0 with 1/ε∞ of exact exchange, here 0.18. A full shell with a wide gap was tested for a magnetic state only in r²SCAN. There is no spin–orbit coupling, and no thermal or zero-point term. A cell's highest filled and lowest empty Kohn–Sham levels are given where they lie at the guest, shifted for its images, which can put them outside the gap.", "cells": "The film is modelled by 6 periodic cells, with no surface, which were chosen from 10 for a low energy and a wide gap. First a learned NEP potential quenched them from the melt at a median rate of about 0.5 K/ps under 0.3 GPa, and the learned PET-MAD-S 1.6 annealed those. r²SCAN, in an earlier build of our DFT code, then aged each by keeping whichever of over 100 local disturbances lowered it, and r²SCAN+rVV10 relaxed it to zero stress. This record uses 3 of them. ", "check_against_measurements": "This film and charge haven't been checked. In the method's main check, which it missed, singly charged ions' barriers in SiO₂ and As₂Se₃ were about a quarter too low. Six looser comparisons were from 56% too low to 31% too high, and four disputed or doubtful measurements were missed by factors of 2 to 9.", "known_errors": "Cells' barriers scatter by a median 21% of their mean. A missed chain leaves a barrier too high, and a missed site too low. Searched twice as hard from another seed, 11 barriers under 2.8 eV moved by a mean of 7% (37% at worst). Higher ones are usually too high: 11 moved by a mean of 12% (39% at worst), mostly downwards. The RPA, at r²SCAN's structures, differed from 113 full shells' barriers by a mean of 4%, and VASP's r²SCAN from 14 barriers by 1%. In cells four times as large, 9 barriers at charge +1 moved by a mean of 1.4%, and 3 other saddles weren't found again. Real films have rarer and deeper traps, and other defects, than a few small cells do.", "film_alone": {"atoms_in_a_cell": {"Ge": 34, "Se": 68}, "density_g_per_cm3": 4.15, "r²SCAN_permittivity_at_Γ_as_a_median_of_three_cells": {"static": 7.86, "optical": 5.7}, "flaws_summed_over_these_cells": {"Ge with 2 bonds": 5, "Ge with 3 bonds": 3, "Se with 3 bonds": 4, "Se with 1 bonds": 1}}, "definitions": "A cell's barrier is the highest top on the lowest chain of hops found that takes the guest from its lowest site to a site at least 10 Å away, and counts from the lowest site. The search, in r²SCAN, pulled the guest from the low sites in many directions, ran elastic bands between some of them, converged the saddles that mattered, and relaxed to both sides of each. The other methods were run only at the first site and r²SCAN's one or two highest tops, so they can miss their own highest. It's that atom's own barrier, with no field and no other defect. The charge is the whole cell's, and the barrier has no correction for its images. The film's strain energy is that of its atoms as they stand, with the guest taken away, over the untouched film. Its lasting change compares the last site with the first, each emptied and relaxed. Two of the film's atoms count as bonded up to 0.33 Å over their covalent radii's sum, unless both are Si, Ge, B or P and they share two or more N, O or C neighbours. A bond is listed as broken or made only if their distance also changes by over 0.5 Å, and a metal's contacts with metals, Si or Ge aren't listed.", "this_charge's_mean_energy_over_the_stablest_at_mid-gap_eV": {"r²SCAN": 0.1, "HSE06": 0.0}, "mean_barrier_eV": {"r²SCAN": 3.23, "r²SCAN+rVV10": 3.22, "PBEsol": 3.03, "HSE06": 3.44, "DD-PBE0": 3.33}, "methods_spread_percent_of_r²SCAN's": 13, "methods_agree_on_the_cells'_order": true, "rates": {"about": "log₁₀ of the rate a second of such a move, from each method's mean barrier, with an assumed prefactor of 10¹³ a second, no field, and the film and the charge unchanged. An error of 0.2 eV is 1.5 powers of ten at 400 °C.", "100 °C": {"r²SCAN": -30.6, "r²SCAN+rVV10": -30.5, "PBEsol": -27.9, "HSE06": -33.5, "DD-PBE0": -32.0, "r²SCAN's_slowest_and_fastest_cells": [-36.0, -24.4]}, "400 °C": {"r²SCAN": -11.2, "r²SCAN+rVV10": -11.1, "PBEsol": -9.7, "HSE06": -12.8, "DD-PBE0": -11.9, "r²SCAN's_slowest_and_fastest_cells": [-14.2, -7.7]}}, "by_cell": {"cell 1": {"search": "10 paths that a learned potential proposed, 370 pulls (145 of them drawing together atoms of the film that had lost a bond) and 16 bands met 340 sites and 63 converged saddles, in 28,840 force calls, of which the last 8,324 gained little or nothing.", "barrier_eV": {"r²SCAN": 3.63, "r²SCAN+rVV10": 3.64, "PBEsol": 3.47, "HSE06": 3.97, "DD-PBE0": 3.82}, "r²SCAN": {"lowest_site": {"film's_bonds_changed": {"broken": {"Ge–Se": 2}, "made": {"Ge–Se": 1}}, "neighbours_Å": "Ge 2.35, Ge 2.38, Se 2.43, Se 2.50, Se 2.58", "guest's_Bader_charge_e": -0.21, "cell's_moment_μB": 0, "highest_filled_level": {"share_on_the_guest": 0.22}, "film's_strain_energy_eV": 1.7, "atoms_within_3.6_Å_of_the_guest_xyz": "Ge -2.33 -0.29 -0.21; Ge -0.39 0.34 2.33; Se 0.21 -2.41 0.21; Se -0.06 2.48 -0.29; Se 1.17 0.01 -2.30; Se -2.25 -1.42 -2.36; Ge -1.41 -2.69 1.91; Ge -1.08 0.69 -3.36"}, "highest_top": {"distance_from_the_lowest_site_Å": 7.5, "film's_bonds_changed_since_then": {"broken": {"Ge–Se": 6}, "made": {"Ge–Se": 6}}, "neighbours_Å": "Se 2.35, Ge 2.37, Se 2.40, Ge 2.41", "guest's_Bader_charge_e": -0.21, "cell's_moment_μB": 0, "film's_strain_energy_eV": 2.9, "atoms_within_3.6_Å_of_the_guest_xyz": "Se -1.45 0.35 1.81; Ge -1.76 0.38 -1.54; Se 1.09 2.13 0.22; Ge 0.03 -2.14 -1.10; Se 0.12 0.91 -3.24; Se 2.39 -2.12 -1.25"}, "hops": [{"top_eV": 3.31, "neighbours_at_the_top_Å": "Se 2.34, Se 2.38, Se 2.42, Ge 2.56", "next_site_eV": 2.45, "neighbours_there_Å": "Se 2.35, Ge 2.39, Se 2.50, Se 2.56, Se 2.56", "guest_moves_Å": 1.9, "film's_largest_move_Å": 1.6, "lesser_sites_passed": 2}, {"top_eV": 3.3, "neighbours_at_the_top_Å": "Se 2.36, Ge 2.36, Se 2.36, Se 2.66, Se 3.15", "next_site_eV": 1.58, "neighbours_there_Å": "Ge 2.33, Se 2.44, Se 2.48, Se 2.48, Se 2.57", "guest_moves_Å": 2.0, "film's_largest_move_Å": 1.2, "lesser_sites_passed": 2}, {"top_eV": 3.46, "top_is": "the highest point of a pull or a band, as no saddle converged", "neighbours_at_the_top_Å": "Se 2.43, Se 2.51, Se 2.52, Se 2.53, Ge 2.64, Se 2.70", "next_site_eV": 2.68, "neighbours_there_Å": "Ge 2.41, Se 2.43, Se 2.45, Se 2.48, Se 2.52", "guest_moves_Å": 2.7, "film's_largest_move_Å": 1.6}, {"top_eV": 3.39, "neighbours_at_the_top_Å": "Se 2.34, Se 2.39, Ge 2.41, Se 2.52, Ge 2.93", "next_site_eV": 2.46, "neighbours_there_Å": "Ge 2.34, Ge 2.41, Se 2.48, Se 2.54, Se 2.56, Se 2.69", "guest_moves_Å": 2.1, "film's_largest_move_Å": 2.0, "lesser_sites_passed": 7}, {"top_eV": 3.63, "neighbours_at_the_top_Å": "Se 2.35, Ge 2.37, Se 2.40, Ge 2.41", "next_site_eV": 1.87, "neighbours_there_Å": "Se 2.38, Ge 2.47, Se 2.49, Ge 2.50, Se 2.50, Se 2.69", "guest_moves_Å": 2.0, "film's_largest_move_Å": 4.2, "lesser_sites_passed": 3}, {"top_eV": 3.48, "neighbours_at_the_top_Å": "Se 2.24, Ge 2.33, Ge 2.41, Se 2.44", "next_site_eV": 2.83, "neighbours_there_Å": "Se 2.34, Ge 2.35, Ge 2.38, Se 2.45, Se 2.61", "guest_moves_Å": 3.0, "film's_largest_move_Å": 1.5, "lesser_sites_passed": 7}], "film's_bonds_changed_at_the_end": {"broken": {"Ge–Se": 7}, "made": {"Ge–Ge": 1, "Ge–Se": 7}}, "lasting_change_in_the_film_eV": 1.68}}, "cell 2": {"search": "9 paths that a learned potential proposed, 384 pulls (161 of them drawing together atoms of the film that had lost a bond) and 9 bands met 363 sites and 59 converged saddles, in 29,040 force calls, of which the last 7,977 gained little or nothing.", "barrier_eV": {"r²SCAN": 3.3, "r²SCAN+rVV10": 3.24, "PBEsol": 2.96, "HSE06": 3.52, "DD-PBE0": 3.35}, "r²SCAN": {"lowest_site": {"film's_bonds_changed": {"broken": {"Ge–Se": 5}, "made": {"Ge–Se": 4}}, "neighbours_Å": "Ge 2.37, Ge 2.42, Se 2.43, Se 2.47, Se 2.56, Se 2.57", "guest's_Bader_charge_e": -0.11, "cell's_moment_μB": 0, "highest_filled_level": {"share_on_the_guest": 0.1}, "film's_strain_energy_eV": 2.98, "atoms_within_3.6_Å_of_the_guest_xyz": "Ge -1.11 -2.09 0.04; Ge -0.43 0.22 2.37; Se 2.30 -0.61 0.51; Se -1.76 1.54 -0.78; Se 0.55 -0.56 -2.44; Se 0.44 2.49 -0.43; Ge 2.66 -1.29 -1.83"}, "highest_top": {"distance_from_the_lowest_site_Å": 7.9, "film's_bonds_changed_since_then": {"broken": {"Ge–Se": 4}, "made": {"Ge–Se": 2}}, "neighbours_Å": "Se 2.38, Se 2.47, Se 2.52, Se 2.53, Ge 2.56, Ge 2.91", "guest's_Bader_charge_e": 0.04, "cell's_moment_μB": 0, "highest_filled_level": {"share_on_the_guest": 0.23}, "film's_strain_energy_eV": 3.48, "atoms_within_3.6_Å_of_the_guest_xyz": "Se -2.30 0.54 0.23; Se 1.07 1.56 -1.58; Se -0.40 -1.93 1.57; Se 0.72 -1.48 -1.92; Ge 0.60 1.11 2.23; Ge 2.69 -0.20 -1.10; Se 3.18 -0.63 1.20"}, "hops": [{"top_eV": 1.53, "top_is": "the highest point of a pull or a band, as no saddle converged", "neighbours_at_the_top_Å": "Se 2.34, Ge 2.34, Ge 2.39, Se 2.51, Se 2.59, Ge 2.84, Se 3.17", "next_site_eV": 0.77, "neighbours_there_Å": "Ge 2.38, Se 2.41, Ge 2.43, Se 2.55, Se 2.56, Se 2.72, Ge 2.89", "guest_moves_Å": 1.8, "film's_largest_move_Å": 2.1, "lesser_sites_passed": 2}, {"top_eV": 2.76, "top_is": "the highest point of a pull or a band, as no saddle converged", "neighbours_at_the_top_Å": "Ge 2.30, Se 2.37, Se 2.41, Ge 2.42, Ge 2.43", "next_site_eV": 1.1, "neighbours_there_Å": "Ge 2.34, Se 2.43, Se 2.43, Se 2.46, Se 2.58", "guest_moves_Å": 3.0, "film's_largest_move_Å": 1.5, "lesser_sites_passed": 3}, {"top_eV": 2.71, "neighbours_at_the_top_Å": "Se 2.39, Se 2.44, Ge 2.47, Se 2.50, Se 2.66, Se 3.20", "next_site_eV": 1.54, "neighbours_there_Å": "Ge 2.36, Se 2.48, Se 2.51, Se 2.52, Se 2.58, Se 2.61", "guest_moves_Å": 2.7, "film's_largest_move_Å": 2.5, "lesser_sites_passed": 3}, {"top_eV": 3.3, "top_is": "the highest point of a pull or a band, as no saddle converged", "neighbours_at_the_top_Å": "Se 2.38, Se 2.47, Se 2.52, Se 2.53, Ge 2.56, Ge 2.91", "next_site_eV": 2.39, "neighbours_there_Å": "Ge 2.33, Se 2.41, Se 2.41, Se 2.53, Se 2.63", "guest_moves_Å": 2.9, "film's_largest_move_Å": 2.9, "lesser_sites_passed": 3}, {"top_eV": 3.12, "neighbours_at_the_top_Å": "Ge 2.35, Se 2.40, Se 2.43, Se 2.52, Ge 3.12", "next_site_eV": 1.4, "neighbours_there_Å": "Ge 2.38, Ge 2.45, Se 2.52, Se 2.54, Se 2.57, Se 2.61", "guest_moves_Å": 0.9, "film's_largest_move_Å": 2.2, "lesser_sites_passed": 5}, {"top_eV": 2.27, "neighbours_at_the_top_Å": "Se 2.36, Ge 2.38, Se 2.41, Se 2.46, Se 3.08", "next_site_eV": 2.21, "neighbours_there_Å": "Ge 2.40, Se 2.41, Se 2.44, Se 2.47, Se 2.58", "guest_moves_Å": 0.9, "film's_largest_move_Å": 1.2, "lesser_sites_passed": 1}], "film's_bonds_changed_at_the_end": {"broken": {"Ge–Se": 4}, "made": {"Ge–Se": 4}}, "lasting_change_in_the_film_eV": 0.98}}, "cell 3": {"search": "21 paths that a learned potential proposed, 387 pulls (119 of them drawing together atoms of the film that had lost a bond) and 24 bands met 312 sites and 74 converged saddles, in 28,684 force calls, of which the last 3,983 gained little or nothing. It had gone on from a lower site that was found after it first ended.", "barrier_eV": {"r²SCAN": 2.77, "r²SCAN+rVV10": 2.78, "PBEsol": 2.65, "HSE06": 2.85, "DD-PBE0": 2.81}, "r²SCAN": {"lowest_site": {"film's_bonds_changed": {"broken": {"Ge–Se": 3}, "made": {"Ge–Se": 2}}, "neighbours_Å": "Ge 2.43, Se 2.51, Se 2.51, Se 2.52, Se 2.55, Se 2.58", "guest's_Bader_charge_e": 0.09, "cell's_moment_μB": 0, "lowest_empty_level": {"share_on_the_guest": 0.12}, "film's_strain_energy_eV": 2.04, "atoms_within_3.6_Å_of_the_guest_xyz": "Ge -1.07 2.11 0.56; Se 1.42 1.51 -1.42; Se 1.73 0.21 1.81; Se -2.04 -0.50 -1.39; Se -1.95 -1.45 0.79; Se 1.26 -1.93 -1.16; Ge 3.15 1.28 0.11; Ge -0.76 -2.41 -2.35"}, "highest_top": {"distance_from_the_lowest_site_Å": 7.2, "film's_bonds_changed_since_then": {"broken": {"Ge–Se": 3}, "made": {"Ge–Se": 4}}, "neighbours_Å": "Se 2.35, Se 2.38, Se 2.39", "guest's_Bader_charge_e": 0.03, "cell's_moment_μB": 0, "highest_filled_level": {"share_on_the_guest": 0.44}, "film's_strain_energy_eV": 0.97, "atoms_within_3.6_Å_of_the_guest_xyz": "Se 1.74 1.01 1.22; Se -0.59 -0.84 2.15; Se 0.57 0.38 -2.29; Se -1.76 -2.79 -0.36; Ge -2.77 -1.46 1.33"}, "hops": [{"top_eV": 2.61, "neighbours_at_the_top_Å": "Ge 2.37, Se 2.38, Se 2.54, Se 2.58, Se 2.76", "next_site_eV": 1.16, "neighbours_there_Å": "Ge 2.42, Se 2.49, Se 2.51, Se 2.52, Se 2.54, Se 2.55", "guest_moves_Å": 0.7, "film's_largest_move_Å": 2.0, "lesser_sites_passed": 2}, {"top_eV": 2.1, "neighbours_at_the_top_Å": "Se 2.34, Se 2.38, Se 2.40, Ge 2.41", "next_site_eV": 0.82, "neighbours_there_Å": "Ge 2.38, Se 2.47, Se 2.50, Se 2.51, Se 2.54, Se 2.65", "guest_moves_Å": 4.3, "film's_largest_move_Å": 2.3, "lesser_sites_passed": 6}, {"top_eV": 2.0, "neighbours_at_the_top_Å": "Se 2.38, Se 2.44, Ge 2.45, Se 2.46, Se 2.74, Se 3.07", "next_site_eV": 0.88, "neighbours_there_Å": "Ge 2.39, Se 2.44, Se 2.47, Se 2.48, Se 2.53", "guest_moves_Å": 1.5, "film's_largest_move_Å": 2.0, "lesser_sites_passed": 2}, {"top_eV": 2.77, "neighbours_at_the_top_Å": "Se 2.35, Se 2.38, Se 2.39", "next_site_eV": 1.43, "neighbours_there_Å": "Se 2.35, Se 2.41, Se 2.43, Se 2.48", "guest_moves_Å": 3.5, "film's_largest_move_Å": 1.8, "lesser_sites_passed": 5}, {"top_eV": 2.31, "neighbours_at_the_top_Å": "Se 2.32, Se 2.39, Se 2.39, Se 2.77", "next_site_eV": 1.56, "neighbours_there_Å": "Se 2.31, Se 2.36, Se 2.39, Se 2.40", "guest_moves_Å": 1.7, "film's_largest_move_Å": 1.5, "lesser_sites_passed": 1}, {"top_eV": 2.34, "neighbours_at_the_top_Å": "Se 2.40, Se 2.40, Se 2.44, Se 2.47, Se 2.65", "next_site_eV": 1.95, "neighbours_there_Å": "Se 2.43, Se 2.48, Se 2.50, Se 2.51, Se 2.53, Se 2.61", "guest_moves_Å": 1.0, "film's_largest_move_Å": 0.9}], "film's_bonds_changed_at_the_end": {"broken": {"Ge–Se": 5}, "made": {"Ge–Se": 6}}, "lasting_change_in_the_film_eV": -0.19}}}, "doubts": ["Some of these results are doubtful; see the notes after them."], "notes_on_the_results": {"doubts": ["At the lowest site in cell 1, the guest binds to or undoes a flaw of the cell's own (Ge with 2 bonds), which may hold some of the charge, and may be rarer in a real film.", "In cell 1 the guest leaves the film damaged, so a lower way probably exists, which may be a collective one.", "The highest top in cell 2 is the highest point of a pull or a band, as no saddle converged, so it's rough.", "At the lowest site in cell 2, the guest binds to or undoes a flaw of the cell's own (Ge with 2 bonds, Ge with 3 bonds, Se with 3 bonds), which may hold some of the charge, and may be rarer in a real film.", "In cell 2 the guest leaves the film damaged, so a lower way probably exists, which may be a collective one.", "At the lowest site in cell 3, the guest binds to or undoes a flaw of the cell's own (Se with 1 bonds, Se with 3 bonds), which may hold some of the charge, and may be rarer in a real film."]}, "run_times": ["further relaxations at one charge, in r²SCAN at the searches' cutoff, in our DFT code, 3 runs (103 atoms): 153 to 176 s each on one H100.", "a stretch of the search for hops, in r²SCAN at the searches' cutoff, in our DFT code, 8 runs (103 atoms): 426 to 3,039 s each on one H100.", "searches for saddles and their ends with a learned potential, and not DFT, 8 runs (103 atoms): 667 to 895 s each on one shared H100.", "saddles from proposed paths, in r²SCAN at the searches' cutoff, in our DFT code, 4 runs (103 atoms): 396 to 533 s each on one H100.", "single points in r²SCAN, with the search for lower states, in our DFT code, 13 runs (102 to 103 atoms): 156 to 3,983 s each on 8 vCPUs (AMD EPYC, AMD EPYC 9755).", "single points in r²SCAN, then r²SCAN+rVV10, then PBEsol, with the search for lower states, in our DFT code, 9 runs (103 atoms): 441 to 2,034 s each on 8 vCPUs (AMD EPYC, AMD EPYC 9755, Intel Xeon).", "single points in HSE06, then DD-PBE0, with the search for lower states, in our DFT code, 9 runs (103 atoms): 54 to 106 s each on one H100.", "relaxations of the film with the guest taken out, in r²SCAN at the searches' cutoff, in our DFT code, 4 runs (102 atoms): 566 to 940 s each on 4 vCPUs (AMD EPYC 9755).", "bands that could complete a lower chain, in r²SCAN at the searches' cutoff, in our DFT code, 3 runs (103 atoms): 59 to 74 s each on one H100."]}